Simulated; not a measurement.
{"formula": "La5Cu2Zn5", "space_group": "C2/m", "property": "plasma frequency and Fermi velocity", "method": {"name": "r²SCAN", "program": "The DFT code and BoltzTraP2 26.3.1", "known_error": "In our tests on 28 metals, its plasma frequencies missed the measured ones by 13% in the median and were mostly too high, most of all in the magnets Fe and FeSn, at 1.7 and 2.6 times the measured."}, "notes": ["BoltzTraP2 interpolated the bands from 4004 irreducible k-points. The sums over the Fermi surface are at 300 K, without spin–orbit coupling. The plasma frequency is Drude's, unscreened. All electrons are taken to have one mean free path λ, which isn't calculated. Correlations that make electrons heavier are left out."], "values": {"plasma_frequency_eV": 2.66, "rms_fermi_velocity_1e5_m_per_s": 2.68, "resistivity_times_mean_free_path_1e-16_ohm_m2": 20.1, "lowest_plasma_frequency_eV": 2.25, "highest_plasma_frequency_eV": 3.23, "resistivity_times_mean_free_path_along_best_axis_1e-16_ohm_m2": 14.3, "resistivity_times_mean_free_path_along_worst_axis_1e-16_ohm_m2": 26.1}, "structure": {"cell": {"a": 16.043, "b": 4.373, "c": 11.712, "beta": 133.99}, "sites": [["La", "2a", 0, 0, 0], ["La", "4i", 0.1029, 0, 0.4065], ["La", "4i", 0.1903, 0, 0.8053], ["Cu", "4i", 0.3483, 0, 0.7354], ["Zn", "2d", 0, 0.5, 0.5], ["Zn", "4i", 0.2602, 0, 0.3325], ["Zn", "4i", 0.4415, 0, 0.1494]], "relaxed_in": "r²SCAN", "starting_structure": "a calculated one from the Alexandria database"}, "ground_state": {"method": "r²SCAN", "program": "dft", "energy_above_hull_meV_per_atom": 68, "magnetic_order": "none"}, "notes_on_the_results": {"notes": ["The plasma frequency is 3.23 eV along b, 2.38 at 7° from the normal to the bc plane and 2.25 at 7° from c, with a root mean square of 2.66. On their own k-mesh, these sums have 0.93 states per eV and atom at the Fermi level.", "The resistivity times λ is 14.3 × 10⁻¹⁶ Ω m² along b, 24.2 at 13° from the normal to the bc plane and 26.1 at 13° from c, with a harmonic mean of 20.1."]}, "run_times": {"this_property": ["r²SCAN single point with band energies, 12 runs (12 atoms, 160 k-points): from 16 s (bands at 88 k-points) to 76 s (bands at 1,334 k-points) on 16 vCPUs (AMD EPYC), summing to 8.2 min.", "BoltzTraP2, band interpolation and Boltzmann transport, 4 runs (12 atoms): from 3 s (9 bands, 88 irreducible k-points) to 9 s (10 bands, 1,453 irreducible k-points) on 4 vCPUs (Intel Xeon), summing to 22 s.", "BoltzTraP2, band interpolation and Boltzmann transport (12 atoms, 10 bands, 4,004 irreducible k-points): 41 s on 32 vCPUs (Intel Xeon).", "Together these used 2.6 vCPU-hours."]}}